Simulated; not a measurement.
{"formula": "GeVTe6", "space_group": "C2/m", "property": "altermagnetism and spin splitting", "method": {"name": "r²SCAN+rVV10", "program": "dft", "known_error": "Its classing of a given order agreed with a second analysis for all 137 antiferromagnets in our tests, so it is as sure as the calculated order and structure."}, "notes": ["The values leave out spin–orbit coupling.", "The remaining notes are on the crystal's structure and ground state.", "r²SCAN+rVV10 can choose the wrong magnetic order, or give one to a crystal that really has none."], "caution": "The crystal's structure or ground state is in some doubt; see the notes after the results.", "values": {"is_altermagnet": false, "largest_spin_moment_within_a_sphere_μB": 1.42}, "structure": {"cell": {"a": 14.208, "b": 3.934, "c": 17.427, "beta": 105.24}, "sites": [["Ge", "4i", 0.221, 0, 0.4054], ["V", "4i", 0.2339, 0, 0.2602], ["Te", "4i", 0.0917, 0, 0.1165], ["Te", "4i", 0.1285, 0, 0.6526], ["Te", "4i", 0.1809, 0, 0.8159], ["Te", "4i", 0.3449, 0, 0.9828], ["Te", "4i", 0.3755, 0, 0.5379], ["Te", "4i", 0.4103, 0, 0.7457]], "relaxed_in": "r²SCAN+rVV10", "starting_structure": "a calculated one from the Open Quantum Materials Database"}, "ground_state": {"method": "r²SCAN+rVV10", "program": "dft", "energy_above_hull_meV_per_atom": 30, "magnetic_order": "antiferromagnetic"}, "notes_on_the_results": {"notes": ["In the calculated order, spins are parallel out to 7.87 Å, and opposed in all of the V–V pairs at 8.48 Å and in none at 9.23 Å. The real crystal's pattern can be another.", "It isn't an altermagnet, since an inversion takes one spin's atoms to the other's, which makes the two spins' bands the same at every k-point. None of the orders that were searched is one.", "The remaining notes are on the crystal's structure and ground state.", "In rougher runs, whose k-points may differ, another magnetic order lies only 2.2 meV per V above the one that is given, and has a gap in r²SCAN+rVV10 that is about 0.3 eV narrower.", "Calculated moments can open a gap as narrow as this crystal's in one that is really a metal, as r²SCAN's do in TaSe₂, though a real gap may also be wider."]}}